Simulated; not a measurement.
{"formula": "Sr3BiN", "space_group": "Pm-3m", "property": "point defect", "of": {"defect": "O on Bi's site"}, "method": {"name": "HSE06 supercell at one k-point, with the atoms held where r²SCAN+rVV10 left them after a search in PBEsol, and corrected for its size", "program": "VASP 6.6.1, with our DFT code for the band gap and the permittivities, our DFT code for the step to the valence-band top, and pydefect 0.10.1 for the correction", "known_error": "Twenty donors' levels were 0.13 eV from measured ones on average, but the eight deeper than 0.1 eV were 0.3 off and the worst 1.2. Any check of this hybrid's levels against measurement, here or in the notes, used r²SCAN's step from the supercell's highest filled level to the valence-band top. None was repeated with the hybrid's own step, which is used here. That step is calculated in our DFT code, and is taken to be the same in VASP."}, "notes": ["Charges from +1 to −1 were calculated, in a supercell of 50 atoms whose images lie 11.6 Å apart. There, at one mean-value k-point, away from Γ, VASP relaxed ten defect structures with PBEsol, and then, with r²SCAN+rVV10, the best at each charge that the defect held. A relaxation stops, often at its first step in the second functional, once it is predicted to gain under 4 meV more in the first or 8 meV in the second, and that gain is counted. One that runs out of steps may have up to 50 meV left. The size correction (after Kumagai and Oba) uses a static permittivity of 28.", "Only the nearest neighbours are listed, so longer bonds may be left out.", "The remaining notes are on the crystal's structure and ground state.", "The ground state's two gaps alone don't show whether spin–orbit coupling has inverted the bands.", "Without spin–orbit coupling, the gap in r²SCAN+rVV10 of a compound of Pb, Bi or Po can be far wider than the real one, as it is in PbTe and Bi₂Te₃.", "With spin–orbit coupling a gap in r²SCAN+rVV10 is usually too narrow, unless the bands are inverted, so it needn't be nearer the real one than the gap without."], "caution": "The crystal's structure or ground state is in some doubt; see the notes after the results.", "values": {"host_band_gap_eV": 0.92, "stable_charges": [1, 0], "transition_levels": [{"charges": "+1/0", "above_valence_band_eV": 0.52, "below_conduction_band_eV": 0.4}]}, "structure": {"cell": {"a": 5.199}, "sites": [["Sr", "3c", 0, 0.5, 0.5], ["Bi", "1a", 0, 0, 0], ["N", "1b", 0.5, 0.5, 0.5]], "relaxed_in": "r²SCAN+rVV10", "starting_structure": "a calculated one from the Materials Project"}, "ground_state": {"method": "r²SCAN+rVV10", "program": "our DFT code", "energy_above_hull_meV_per_atom": 0, "magnetic_order": "none"}, "notes_on_the_results": {"notes": ["VASP then ran HSE06 on three of the defect's structures and on the perfect cell, with the atoms held. Those are the states that were stable in r²SCAN or might become so, and the hybrid hasn't tested any other charge. The valence-band top is the perfect cell's highest level, moved by HSE06's own step from its k-point to the true top, and the gap of 0.9 eV is HSE06's by our DFT code. These values leave out spin–orbit coupling, which narrows the ground state's gap by 0.21 eV. The step from the perfect cell's highest filled level to the valence-band top is 0.41 eV, by two HSE06 runs in our DFT code on r²SCAN+rVV10's structures: the perfect supercell at its one k-point, and the crystal's own cell on a k-mesh. Having only one k-point shifts that level, usually downwards through the exact exchange, and counting the step from it cancels that error.", "As the Fermi level rises through the gap, the defect's charge goes from +1 to 0. (+1/0) lies 0.52 eV above the valence-band top and 0.40 eV below the conduction-band bottom. No negative state was found to be stable in the gap (though the crossing (0/−1) lies only 0.08 eV inside the conduction band).", "Counting from the valence-band top, the study from r²SCAN+rVV10's energies, in the same gap, has (+1/0) at 0.49 eV. That study's figures are by VASP.", "At a charge of +1, it has 4 Sr at 2.50 Å, where Bi had 12 Sr at 3.68 Å (of which 8 Sr are now 4.20 to 5.22 Å away), and lies 1.7 Å off the site. At a charge of 0, with one unpaired electron, it has 4 Sr at 2.46 Å, where Bi had 12 Sr at 3.68 Å (of which 8 Sr are now 4.25 to 5.31 Å away), and lies 1.9 Å off the site.", "The remaining notes are on the crystal's structure and ground state.", "Learned potentials relaxed some other structures of this formula and put them higher, and DFT didn't calculate them, so one may still be lower."]}, "run_times": {"this_property": ["Our DFT code, r²SCAN single point, 2 runs (5 atoms): 5 s (54 k-points) and 6 s (256 k-points) on 4 vCPUs (AMD EPYC).", "Our DFT code, r²SCAN single point with band energies, 3 runs (5 atoms): from 5 s (256 k-points, bands at 2 k-points) to 10 s (256 k-points, bands at 44 k-points) on 4 vCPUs (AMD EPYC), summing to 21 s.", "Our DFT code, HSE06 single point (5 atoms, 108 k-points): 14 s on 16 vCPUs (AMD EPYC).", "Our DFT code, r²SCAN DFPT Γ-point phonons, permittivity and Born charges with their ground state (5 atoms, 256 k-points, 2,048-point k-mesh for the density and further k-points of its own for the field's response): 26 s on 16 vCPUs (AMD EPYC).", "pydefect, finite-size charge corrections, 11 runs: 2 to 3 s each on 4 vCPUs (AMD EPYC), summing to 28 s.", "Our DFT code, HSE06 single point of the perfect supercell for the step to the valence-band top (50 atoms, 1 k-point): 59 s on 16 vCPUs (Intel Xeon).", "Our DFT code, HSE06 single point with band edges for the step to the valence-band top (5 atoms, 125 k-points): 19 s on 16 vCPUs (Intel Xeon).", "Its runs, timed or not, include those on the perfect crystal, and the semilocal search for the defect's structures."]}}